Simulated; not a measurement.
{"formula": "Co4GeB", "space_group": "Pnma", "property": "magnetic ground state among collinear orders", "method": {"name": "r²SCAN", "program": "dft", "known_error": "On metals of V to Ni other than oxides and halides in our tests, it told rightly whether a magnet has a net moment or is an antiferromagnet in 82 of 96, made strong magnets' net moments 14% too large on average, and gave moments to 13 of 22 that have no magnetic order. Its competing phases and elements may have used any of our builds. Put on one zero, their energies agreed within 0.13 meV per atom in nine of ten, but about one magnetic run in fifty ended in another state."}, "notes": ["The moments are spins alone, and a site's is that within a sphere whose radius is about 0.4 of its atom's shortest bond.", "A label such as Co1 counts that element's sites, in the structure's order.", "r²SCAN puts the magnetic metals Cr, Fe and Co too low in energy beside many of their compounds, so one that has been made can seem unstable, most of all where that element is among its competing phases.", "Plain r²SCAN's moments in the antiferromagnetic metals that we tested were about right where the measured ones are large, but 1 to 2 μB too high where those are about 2 μB or less. Plain r²SCAN also gives moments, small or large, to many metals that have no magnetic order."], "caution": "Some of these results are doubtful; see the notes after them.", "structure": {"cell": {"a": 6.102, "b": 2.769, "c": 14.584}, "sites": [["Co", "4c", -0.0004, 0.25, 0.0645], ["Co", "4c", 0.3539, 0.25, 0.962], ["Co", "4c", 0.3775, 0.25, 0.144], ["Co", "4c", 0.4286, 0.25, 0.7062], ["Ge", "4c", 0.2501, 0.25, 0.3153], ["B", "4c", 0.2499, 0.25, 0.5587]], "relaxed_in": "r²SCAN", "starting_structure": "a calculated one from the Alexandria database"}, "values": {"magnetic_order": "antiferromagnetic", "kind_of_order_is_decided_in_this_method": false, "net_moment_μB_per_formula_unit": 0.0, "site_moments_μB": {"Co1": [1.35, -1.35], "Co2": [1.46, -1.46], "Co3": [1.35, -1.35], "Co4": [1.22, -1.22], "B": [0.07, -0.07]}, "list_of_orders": [{"order": "parallel spins", "energy_meV_per_magnetic_atom": 0}, {"order": "the ground state's order (spins opposed in none of the Co1–Co1 pairs at 2.35 Å, none of the Co3–Co4 pairs at 2.53 Å, none of the Co1–Co4 pairs at 2.54 Å, none of the Co1–Co2 pairs at 2.62 Å and all of the Co3–Co4 pairs at 2.76 Å)", "energy_meV_per_magnetic_atom": 2.5}, {"order": "spins opposed in none of the Co1–Co1 pairs at 2.35 Å, half of the Co3–Co4 pairs at 2.53 Å, none of the Co1–Co4 pairs at 2.54 Å, half of the Co1–Co2 pairs at 2.62 Å and none of the Co3–Co4 pairs at 2.76 Å", "energy_meV_per_magnetic_atom": 34}, {"order": "spins opposed in all of the Co1–Co1 pairs at 2.35 Å, none of the Co3–Co4 pairs at 2.53 Å, none of the Co1–Co4 pairs at 2.54 Å, all of the Co1–Co2 pairs at 2.62 Å and none of the Co3–Co4 pairs at 2.76 Å", "energy_meV_per_magnetic_atom": 61}]}, "ground_state": {"method": "r²SCAN", "program": "dft", "energy_above_hull_meV_per_atom": 83}, "notes_on_the_results": {"notes": ["By their coarse meshes of k-points, the list's energies can be several meV off.", "The magnetic order is undecided, since the lowest states are too close to rank with confidence. One of them has a net moment of 4.9 μB per formula unit, and the values are for another. Spins are parallel out to 2.77 Å, and opposed in all of the Co3–Co4 pairs at 2.85 Å and in all of the Co4–Co4 pairs at 3.31 Å.", "This is the lowest state found from 55 collinear starts. The list's distances and energies, per Co, are from rougher runs with fewer k-points, on the structure relaxed from parallel spins. With the two compared states relaxed and with the full k-points, this state lies 2.4 meV per Co below parallel spins. The list leaves out further states, from +36 up."]}}